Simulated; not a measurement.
{"formula": "LuSe", "space_group": "Fm-3m", "property": "surface energy and work function", "of": {"face": "(1 1 0)", "termination": "LuSe, with LuSe at 1.98 Å beneath it as cut"}, "method": {"name": "r²SCAN on a slab", "program": "dft", "known_error": "In our r²SCAN tests, work functions were 0.2 eV too low on average and up to 0.7 (37 faces of 16 crystals), and five elements' mean surface energies within 21% of measurement; compounds' are untested."}, "notes": ["The surface stress is rough: in our test on one face of a metal, it went from 0.8 to 1.9 N/m with the mesh and the thickness.", "The cut breaks 18.0 Lu–Se (2.80 Å) bonds per nm², for the two new faces together.", "The slab is bare and stoichiometric. A learned potential (PET-OMat) chose its cut and starting positions, from which r²SCAN relaxed it. A reconstruction may have been missed, and no other thickness was tried."], "caution": "The crystal's structure or ground state is in some doubt; see the notes after the results.", "values": {"surface_energy_J_per_m2": 0.9, "work_function_eV": 3.36, "tensile_surface_stress_averaged_over_directions_N_per_m": 1.6, "outer_atoms_move_out_from_slab_middle_A": {"Lu": -0.11, "Se": 0.12}}, "structure": {"cell": {"a": 5.606}, "sites": [["Lu", "4a", 0, 0, 0], ["Se", "4b", 0.5, 0.5, 0.5]], "relaxed_in": "r²SCAN", "starting_structure": "a measured one from the Crystallography Open Database", "slab": {"atoms": 16, "thickness_A": 15.9, "surface_cell": {"a": 3.96, "b": 5.61, "gamma": 90.0}}}, "ground_state": {"method": "r²SCAN", "program": "dft", "energy_above_hull_meV_per_atom": 48, "magnetic_order": "none"}, "notes_on_the_results": {"notes": ["Another cut of this face gives 0.78 J/m².", "The remaining notes are on the crystal's structure and ground state.", "Learned potentials relaxed some other structures of this formula and put them higher, and DFT didn't calculate them, so one may still be lower."]}, "run_times": {"this_property": ["The learned potential PET-OMat, first guess at the structure, which DFT may not use (2 atoms): 6 s on 4 vCPUs (AMD EPYC).", "The learned potential PET-OMat, screening and relaxations of candidate slabs, 3 runs (at most 112 atoms): from 20 s (1 face) to 31 s (7 faces) on 16 vCPUs (Intel Xeon), summing to 71 s.", "r²SCAN relaxation in a fixed cell, 5 runs (cell with vacuum): from 10 s (12 atoms, 100 k-points, 7 steps) to 95 s (32 atoms, 35 k-points, 7 steps) on 16 vCPUs, summing to 3.9 min.", "r²SCAN single point, 7 runs: from 28 s (2 atoms, 4,116 k-points) to 73 s (4 atoms, 2,352 k-points) on 4 vCPUs (Intel Xeon), summing to 6.0 min.", "r²SCAN single point, 3 runs (cell with vacuum): from 21 s (16 atoms, 140 k-points) to 81 s (32 atoms, 70 k-points) on 16 vCPUs (Intel Xeon), summing to 2.2 min.", "Together these used 2.4 vCPU-hours.", "These runs were for 5 cuts of its faces together."]}}